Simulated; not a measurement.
{"formula": "Sr5CaAl2O8F2", "space_group": "Fmm2", "property": "point defect", "of": {"defect": "Sr vacancy", "site": ["Sr", "8d", 0.1678, 0, 0.3359]}, "method": {"name": "r²SCAN supercell at one k-point, searched from several starting structures in PBEsol, corrected for its size, and set against HSE06's band edges", "program": "VASP 6.6.1, with our DFT code for the band edges and the permittivity, and pydefect 0.10.1 for the correction", "known_error": "This sort of defect wasn't checked systematically, but donors' levels deeper than 0.1 eV were 0.4 eV from measured ones on average, and anion vacancies' 0.6 eV, and localised holes were up to 0.8 eV too deep; formation energies were 0.5 eV off for Schottky and Frenkel pairs, nearly all in halides, and a like calculation of neutral oxygen vacancies was 0.8 eV off."}, "notes": ["The remaining notes are on the crystal's structure and ground state.", "The gap in r²SCAN is typically 20 to 30% too narrow, by our tests."], "caution": "Some of these results are doubtful; see the notes after them.", "values": {"host_band_gap_eV": 5.99, "stable_charges": [0, -1, -2], "further_charges_may_be_stable": true, "transition_levels": [{"charges": "0/-1", "above_valence_band_eV": null, "below_conduction_band_eV": null}, {"charges": "-1/-2", "above_valence_band_eV": 1.53, "below_conduction_band_eV": 4.46, "kind": "hole localised at the defect"}], "formation_energy_with_fermi_level_at_valence_band_top_eV": {"+4": 4.38, "+2": 3.79, "0": 3.69, "-1": 3.71, "-2": 5.24}, "formation_energy_with_fermi_level_in_mid_gap_eV": -0.76, "growth_for_these_energies": {"favours_the_defect": "most", "chemical_potentials_from_elements_at_0_K_eV": {"Sr": -4.96}, "in_equilibrium_with": ["the phases into which the crystal would decompose, in its place", "O₂ gas at 1000 K and 1 bar", "solid SrF₂ from the Materials Project", "solid Sr₂Al₃O₆F (structure by analogy)", "solid Sr₃AlO₄F from the Materials Project"]}, "opposite_growth": {"chemical_potentials_from_elements_at_0_K_eV": {"Sr": -0.53}, "in_equilibrium_with": ["the phases into which the crystal would decompose, in its place", "solid SrF₂ from the Materials Project", "solid Sr₂Al₃O₆F (structure by analogy)", "solid Sr₃AlO₄F from the Materials Project", "solid Sr₆Al₇O₁₆ (structure by analogy)"], "adds_to_formation_energy_eV": 4.43}, "unpaired_electrons": {"0": 0, "-1": 1, "-2": 0}, "capture_of_a_carrier": {"charge_before": -1, "captures": "electron", "zero_phonon_line_eV": 4.46, "relaxation_energy_eV": 1.44, "mean_phonon_energy_meV": 55, "huang_rhys_factor": 26.2, "classical_barrier_to_nonradiative_capture_eV": 1.58, "emission_peak_if_radiative_eV": 3.02, "emission_width_at_300_K_eV": 0.75}}, "structure": {"cell": {"a": 9.514, "b": 11.077, "c": 9.41}, "sites": [["Sr", "4a", 0, 0, 0], ["Sr", "8b", 0.25, 0.25, 0.0903], ["Sr", "8d", 0.1678, 0, 0.3359], ["Ca", "4a", 0, 0, 0.6623], ["Al", "8c", 0, 0.2497, 0.3366], ["O", "8c", 0, 0.1471, 0.4831], ["O", "8c", 0, 0.1466, 0.1934], ["O", "16e", 0.1418, 0.1473, 0.8327], ["F", "8d", 0.2441, 0, 0.5872]], "relaxed_in": "r²SCAN", "starting_structure": "a calculated one from the Materials Project"}, "ground_state": {"method": "r²SCAN", "program": "our DFT code", "energy_above_hull_meV_per_atom": 9, "magnetic_order": "none"}, "notes_on_the_results": {"notes": ["Charges from +4 to −2 were calculated, in a supercell of 72 atoms whose images lie 9.5 Å apart. There, at one mean-value k-point, away from Γ, VASP relaxed 48 defect structures with PBEsol, and then, with r²SCAN, the best at each charge that the defect held. A relaxation stops, often at its first step in the second functional, once it is predicted to gain under 4 meV more in the first or 8 meV in the second, and that gain is counted. One that runs out of steps may have up to 50 meV left. The size correction (after Kumagai and Oba) uses a static permittivity of 16.1 to 17.1 by axis. Of three sites it is on the one that is lowest at a charge of −2, by 0.00 and 0.13 eV in PBEsol. Its other charges were started only there, and on another site its levels may differ.", "Aligned by the mean electrostatic potential, HSE06's valence-band top lies 0.77 eV below r²SCAN's, and its conduction-band bottom 0.08 eV above r²SCAN's, whose gap is 5.14 eV with the supercell's settings. Unless it is said below, a deep level stays put while those edges move, so its depth changes by that edge's shift.", "The level (0/−1) isn't settled, since if the localised hole comes out too deep, it comes out too near the valence band. The crossing (0/−2) doesn't depend on that, and lies 0.77 eV above the valence-band top. At the level (−1/−2) the hole is localised on a pair of O that were 2.70 Å apart. Its energy is taken from the orbital that it empties, in the distorted cell with that orbital filled, since r²SCAN would spread it out, and moves with the valence-band top from r²SCAN to HSE06. No positive state was found to be stable in the gap (though the crossing (+2/0) lies only 0.05 eV inside the valence band).", "At a charge of −2, its 6 nearest O (at first 2.44 to 2.67 Å away) move about 0.15 Å outwards, and its 2 nearest F (at first 2.48 Å away) move by under 0.05 Å on average. At a charge of 0, its 6 nearest O (at first 2.44 to 2.67 Å away) move by up to 0.6 Å outwards and 0.1 Å inwards, and its 2 nearest F (at first 2.48 Å away) move by under 0.05 Å on average, and two O have formed a bond of 1.52 Å. At a charge of −1 the defect has the localised hole. It is shared by two O, which close from 2.70 to 2.39 Å and hold 59% and 32% of its orbital.", "At a charge of +2 it or the atoms near it can rearrange, but the best such structure that was found misses being stable by 0.10 eV where it comes nearest: one O atom nearby moves 2.7 Å, into the empty site, and then has 2 O at 1.49 Å.", "These energies put the crystal 9 meV per atom above its competing phases of other formulas, which is within the functional's error, so it is taken as level with them, which narrows the chemical potentials' range or fixes them.", "At a charge of −1 the defect can capture an electron from the conduction-band bottom, which frees 4.46 eV. The atoms then move, by 3.4 amu^½ Å in mass-weighted distance, and give 1.44 eV to phonons, so the emission peaks at 3.02 eV. Of that relaxation, 0.47 eV is the correction for the cell's size, mostly for the ions' polarisation beyond it. The motion and its forces are only those within the cell. By the forces that set off that motion, the phonons' mean energy is 55 meV, and so the Huang–Rhys factor is 26. That makes the band 0.66 eV wide at half its height in the cold, and 0.75 eV at 300 K. The two states' parabolas cross 1.6 eV up, which is the classical barrier to capture without light. Any error in HSE06's gap passes into these energies. Stiff modes rule the phonons' mean energy, so the Huang–Rhys factor is a lower bound. In our tests in GaN, this method's emission peaks were 0.15 to 0.9 eV too low.", "At a charge of 0 or above, the vacancy's holes can bond the anions around it in many ways. So further starting structures brought those anions together, or moved one towards the empty site. The most promising new structures, if any, were also relaxed in r²SCAN, and count where it finds them clearly lower. A still lower one isn't ruled out. At a charge of +3, r²SCAN's own state would be stable. It is left out, since this method can't put a further hole's energy on the same footing as the trapped first one's, so the defect may well turn positive.", "These further numbers aren't settled. A state at a charge of +3 isn't counted, since this method can't put a further, loosely held hole on the same footing as the trapped first one. If it is counted, then by r²SCAN's own states, at +4, +3, +2, +1, 0 and −2, without the trapped one, (+3/0) lies 0.11 eV above the valence-band top.", "With the Fermi level at the valence-band top, Ca on Sr's site and a distant vacancy of Ca together cost 1.5 eV less, so there this vacancy may turn into such a pair. By this method a hole also traps itself in the perfect crystal, by 0.77 eV, so no more than the rest of its depth binds it to the defect.", "These numbers aren't settled, and are only for information. Counted from the valence-band top, the runs put the level (0/−1) at 0.01 eV.", "F₂ and O₂ are taken as no richer than at 1000 K and 1 bar, and all else is at 0 K. With the Fermi level less than 3.38 eV below the conduction-band bottom its energy is below zero, so it would form until it had pushed the Fermi level back.", "Only the nearest neighbours are listed, so longer bonds may be left out. HSE06 often makes so wide a gap too narrow, by a few tenths of an eV or, in the widest, by over 2 eV, so levels may lie further from one edge or both than is given, and one just inside the true gap may be missed. The edges' error also passes into the formation energies of charged states, and of those with a shallow or localised carrier."]}, "run_times": {"this_property": ["Our DFT code, r²SCAN single point (18 atoms, 36 k-points): 14 s on 4 vCPUs (Intel Xeon).", "Our DFT code, HSE06 single point with band energies (18 atoms, 3×3×3 k-mesh, bands at 2 k-points): 69 s on 16 vCPUs (Intel Xeon).", "Our DFT code, r²SCAN single point with band energies (18 atoms, 75 k-points, bands at 4 k-points): 16 s on 4 vCPUs (Intel Xeon).", "Our DFT code, r²SCAN DFPT Γ-point phonons, permittivity and Born charges with their ground state (18 atoms, 36 k-points, further k-points of its own for the field's response): 35 s on 16 vCPUs (AMD EPYC).", "pydefect, finite-size charge corrections, 47 runs: 2 to 3 s each on 4 vCPUs, summing to 2.0 min.", "Its runs, timed or not, include those on the perfect crystal, and any on an element, but not those behind its hull of competing phases."]}}